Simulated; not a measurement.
{"series": "The residual resistivity of metals with Mg on sites of the host, about 3 for each 100 of all the crystal's sites", "what_changes": "the host", "about": "These values are gathered from the members' own records, and the series may have further members that aren't given here. A pair of members is compared in the methods that have both. The methods disagree on it if two put it in opposite orders, each by more than any stated margin, and it's otherwise too close to tell if one is within that margin. Signs are counted likewise. A percentage is null where the mean size is within the margin. Agreement between methods doesn't show that they're right.", "quantities": [{"quantity": "the residual resistivity, in µΩ·cm", "methods_and_checks": ["The Kubo–Greenwood formula on plane-wave DFT in VASP, with our own extrapolation from an added scattering rate η to none, in three random supercells of about 200 sites, with their atoms at rest after relaxations by a learned potential and then PBEsol. The cells' scatter leaves a value unsure by several per cent or more, in all the methods alike, so close members' order is unsure. We didn't calculate whether a crystal would hold so much disorder. We compared about 680 of our results with about 3 defects for each 100 sites, in PBEsol, with the dilute limit by another method and program, which they needn't match exactly. In hosts with ample carriers, about 530 defects with no spin gave a median of 0.99 times that limit, with four fifths between 0.78 and 1.22 times, and all between 0.3 and 2.5. Another 70 weak scatterers, whose limit is under 5 µΩ·cm, gave 0.8 to 2.3 times, and 34 that were run with spin 0.2 to 1.9. In semimetals and other hosts with few carriers, 46 gave 0.1 to 3.3 times. That leaves out the cases that we call unresolved and ten whose guests lay in another place, and no larger amount was compared. The functionals share these errors, so their spread is no bound on them. This method narrowly passed its lab check on crystals. r²SCAN (or PBEsol, for three with moments) was off by a factor of 1.32 on average, where our limit for passing is 1.35, against the measured residual resistivities of 21 crystals with 2 to 26% of vacancies or solutes. It gave 0.6 to 1.3 times the measured value, but 3.5 times for one nitride whose perfect crystal is unstable. It put in the right order all ten pairs that differ only in amount, and whose measured values differ by over 20%. None had interstitials or exchanged atoms, and none was of NiAl, TiN, Ru, Mo, Rh or Ir."], "members": [{"member": "Ir (fcc), with 2.9 for each 100 of all its sites", "note": "Spin–orbit coupling, which these values lack, raised the resistivity of a lone defect of their sort by 16% in our other runs.", "r²SCAN": 11.3, "PBEsol": 11.2, "LDA": 11.2}, {"member": "Mo (bcc), with 3.0 for each 100 of all its sites", "r²SCAN": 16.4, "PBEsol": 16.4, "LDA": 16.3}, {"member": "Rh (fcc), with 2.9 for each 100 of all its sites", "r²SCAN": 9.2, "PBEsol": 9.4, "LDA": 9.4}, {"member": "Ru (hcp), with 3.1 for each 100 of all its sites", "r²SCAN": 19.2, "PBEsol": 18.9, "LDA": 19.0}, {"member": "Ta (bcc), with 3.0 for each 100 of all its sites", "r²SCAN": 15.7, "PBEsol": 15.9, "LDA": 16.1}, {"member": "W (bcc), with 3.0 for each 100 of all its sites", "note": "In r²SCAN a higher range of η moves the value by over 20%. Spin–orbit coupling, which these values lack, raised the resistivity of a lone defect of their sort by 50% in our other runs.", "r²SCAN": 22.9, "PBEsol": 20.2, "LDA": 19.3}], "agreement": {"margin": 2.0, "all methods": {"on_each_member's_sign": {"agree": 6, "disagree": 0}, "on_each_pair's_order": {"agree": 12, "disagree": 0, "too_close_to_tell": 3}}, "PBEsol against r²SCAN": {"on_each_member's_sign": {"agree": 6, "disagree": 0}, "on_each_pair's_order": {"agree": 12, "disagree": 0, "too_close_to_tell": 3}, "mean_difference": -0.45, "mean_absolute_difference_as_percent_of_the_mean_size": 3.7, "mean_absolute_difference_in_changes_between_members_as_percent_of_their_mean_size": 17.3}, "LDA against r²SCAN": {"on_each_member's_sign": {"agree": 6, "disagree": 0}, "on_each_pair's_order": {"agree": 12, "disagree": 0, "too_close_to_tell": 3}, "mean_difference": -0.567, "mean_absolute_difference_as_percent_of_the_mean_size": 4.9, "mean_absolute_difference_in_changes_between_members_as_percent_of_their_mean_size": 22.8}}}]}